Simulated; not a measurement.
{"formula": "CaScTiPt2", "space_group": "I-4m2", "property": "plasma frequency and Fermi velocity", "method": {"name": "r²SCAN", "program": "The DFT code and BoltzTraP2 26.3.1", "known_error": "In our tests on 28 metals, its plasma frequencies missed the measured ones by 13% in the median and were mostly too high, most of all in the magnets Fe and FeSn, at 1.7 and 2.6 times the measured."}, "notes": ["BoltzTraP2 interpolated the bands from 444 irreducible k-points. The sums over the Fermi surface are at 300 K, without spin–orbit coupling. The plasma frequency is Drude's, unscreened. All electrons are taken to have one mean free path λ, which isn't calculated. Correlations that make electrons heavier are left out."], "structure": {"cell": {"a": 4.407, "c": 10.919}, "sites": [["Ca", "2a", 0, 0, 0], ["Sc", "2c", 0, 0.5, 0.25], ["Ti", "2d", 0, 0.5, 0.75], ["Pt", "4e", 0, 0, 0.3799]], "relaxed_in": "r²SCAN", "starting_structure": "a calculated one from the Alexandria database"}, "values": {"plasma_frequency_eV": 2.94, "rms_fermi_velocity_1e5_m_per_s": 2.78, "resistivity_times_mean_free_path_1e-16_ohm_m2": 17.2, "lowest_plasma_frequency_eV": 2.91, "highest_plasma_frequency_eV": 2.95, "resistivity_times_mean_free_path_along_best_axis_1e-16_ohm_m2": 16.8, "resistivity_times_mean_free_path_along_worst_axis_1e-16_ohm_m2": 17.3}, "ground_state": {"method": "r²SCAN", "program": "dft", "energy_above_hull_meV_per_atom": 57, "magnetic_order": "none"}, "notes_on_the_results": {"notes": ["The plasma frequency is 2.95 eV in the ab plane and 2.91 along c, with a root mean square of 2.94. On their own k-mesh, these sums have 0.90 states per eV and atom at the Fermi level.", "The resistivity times λ is 17.3 × 10⁻¹⁶ Ω m² in the ab plane and 16.8 along c, with a harmonic mean of 17.2."]}, "run_times": {"this_property": ["r²SCAN single point with band energies, 4 runs (5 atoms, 400 k-points): from 15 s (bands at 89 k-points) to 33 s (bands at 320 k-points) on 4 vCPUs (AMD EPYC), summing to 98 s.", "r²SCAN single point with band energies (5 atoms, 400 k-points, bands at 444 k-points): 17 s on 16 vCPUs (AMD EPYC).", "BoltzTraP2, band interpolation and Boltzmann transport, 3 runs (5 atoms, 3 bands): from 3 s (89 irreducible k-points) to 4 s (444 irreducible k-points) on 4 vCPUs (AMD EPYC), summing to 11 s.", "Together these used 12 vCPU-minutes."]}}